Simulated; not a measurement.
{"formula": "Sr2Pt2O7", "space_group": "Fd-3m", "property": "band gap", "method": {"name": "HSE06, without phonons or spin–orbit coupling", "program": "dft", "known_error": "In our tests HSE06 and r²SCAN disagreed on which magnets are half-metals, as on Co₂MnSi and Co₂FeSi, and we have no test of one spin's gap against measurement."}, "notes": ["HSE06 exaggerates a metal's splitting of the spins, and can make a half-metal of one that really has no such gap, or no moments.", "The calculation keeps the crystal's symmetry, so it could miss a gap that needs orbitals or charges to order, or atoms to pair.", "Spin–orbit coupling, which is left out, can open a gap in a partly filled 4d or 5d shell.", "The remaining notes are on the crystal's structure and ground state.", "Without a U, r²SCAN can turn an insulating oxide or halide with moments into a metal.", "r²SCAN can give a metal moments that are too large, or that the real one lacks, and can choose the wrong order."], "caution": "The crystal's structure or ground state is in some doubt; see the notes after the results.", "structure": {"origin_choice": 2, "cell": {"a": 10.481}, "sites": [["Sr", "16c", 0, 0, 0], ["Pt", "16d", 0.5, 0.5, 0.5], ["O", "8a", 0.125, 0.125, 0.125], ["O", "48f", 0.4268, 0.125, 0.125]], "relaxed_in": "r²SCAN", "starting_structure": "a calculated one from the Alexandria database"}, "values": {"band_gap_eV": 0.0, "gap_of_one_spin_eV": 2.88, "sizes_of_the_largest_moments_within_atomic_spheres_μB": {"O": 0.44, "Pt": 0.29}}, "ground_state": {"method": "r²SCAN", "program": "dft", "energy_above_hull_meV_per_atom": 64, "band_gap_eV": 0.0, "band_gap_with_spin_orbit_eV": 0.0, "magnetic_order": "ferromagnetic"}, "notes_on_the_results": {"notes": ["It is a half-metal in HSE06: the majority spin has a gap of 2.88 eV, with the Fermi level about 0.8 eV above the gap's lower edge.", "In r²SCAN it is a half-metal too.", "The remaining notes are on the crystal's structure and ground state.", "A distortion to a lower symmetry shifts atoms by up to 0.08 Å, which is averaged out in the structure that is given.", "Spin–orbit coupling takes the ground state's density of states at the Fermi level from 0.22 to 0.45 per eV per atom."]}, "run_times": {"this_property": ["HSE06 single point with band energies, with its SCF unconverged, 2 runs (22 atoms, 4×4×4 k-mesh, bands at 5 k-points, spin-polarised): 4.0 to 5.0 min each on 16 vCPUs.", "PBEsol+U single point (22 atoms, 2×2×2 k-mesh, spin-polarised): 6 s on 4 vCPUs (AMD EPYC 9R45).", "HSE06 single point (22 atoms, 4×4×4 k-mesh, spin-polarised): 1.7 min on 16 vCPUs (AMD EPYC).", "HSE06 single point with band energies (22 atoms, 4×4×4 k-mesh, bands at 5 k-points, spin-polarised): 5.7 min on 16 vCPUs (AMD EPYC).", "Together these used 4.3 vCPU-hours."]}}